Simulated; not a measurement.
{"formula": "Sr3SbBO3", "space_group": "P6_3/mmc", "property": "elastic stiffness", "method": {"name": "r²SCAN, from the stresses under strains of about 1% with the atoms relaxed, at 0 K", "program": "dft", "known_error": "In our tests of r²SCAN on semiconductors and insulators without moments, the bulk modulus was typically 6% from the measured one (167 crystals), and the shear modulus 4%, mostly too high (57)."}, "notes": ["The constants are the independent ones, in Voigt's notation, with x along a and y in the plane of a and b.", "The first three moduli are a polycrystal's, as Hill's means of Reuss's and Voigt's bounds, and they give the sound speeds and the Debye temperature. The hydrostatic bulk modulus is a single crystal's, in the limit of zero pressure. The minimum conductivity is Cahill's estimate of what vibrations alone would carry in the same solid fully disordered, at high temperature, and isn't the crystal's.", "An elastically stable crystal can still have unstable vibrations.", "The values leave out spin–orbit coupling.", "The remaining notes are on the crystal's structure and ground state.", "The gap in r²SCAN is typically 20 to 30% too narrow, by our tests.", "With spin–orbit coupling a gap in r²SCAN is usually too narrow, so it needn't be nearer the real one than the gap without."], "structure": {"cell": {"a": 5.344, "c": 13.673}, "sites": [["Sr", "2b", 0, 0, 0.25], ["Sr", "4f", "1/3", "2/3", 0.6112], ["Sb", "2a", 0, 0, 0], ["B", "2c", "1/3", "2/3", 0.25], ["O", "6h", 0.4829, 0.9658, 0.25]], "relaxed_in": "r²SCAN", "starting_structure": "a calculated one, made by putting other elements into a structure from the Materials Project or the Crystallography Open Database and relaxing it with the learned potential PET-OMat"}, "values": {"bulk_modulus_GPa": 57.4, "shear_modulus_GPa": 38.6, "young_modulus_GPa": 94.6, "poisson_ratio": 0.23, "elastically_stable": true, "elastic_constants_GPa": {"C11": 129, "C12": 37.4, "C13": 27.9, "C33": 85.5, "C44": 33.5}, "density_g_per_cm3": 4.35, "hydrostatic_bulk_modulus_GPa": 56.1, "bulk_modulus_bounds_GPa": [56.1, 58.8], "shear_modulus_bounds_GPa": [38.0, 39.2], "universal_anisotropy_index": 0.2, "bulk_over_shear_modulus": 1.49, "young_moduli_along_x_y_z_GPa": [113, 113, 76.1], "linear_compressibilities_along_x_y_z_per_TPa": [4.56, 4.56, 8.72], "longitudinal_sound_speed_km_per_s": 5.0, "transverse_sound_speed_km_per_s": 2.98, "mean_sound_speed_km_per_s": 3.3, "debye_temperature_K": 355, "minimum_lattice_thermal_conductivity_W_per_m_K": 0.8}, "ground_state": {"method": "r²SCAN", "program": "dft", "energy_above_hull_meV_per_atom": 0, "magnetic_order": "none"}, "run_times": {"this_property": ["r²SCAN relaxation in a fixed cell for the elastic constants, 4 runs (16 atoms, 108 k-points, 4 steps): 10 to 14 s each on 16 vCPUs (AMD EPYC), summing to 45 s."]}}